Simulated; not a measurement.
{"formula": "Mo3Cr5", "space_group": "Cmmm", "property": "electric field gradients and quadrupole couplings", "method": {"name": "r²SCAN", "program": "dft", "known_error": "In our tests on 74 crystals, none a known magnet or with a U, 83 quadrupole couplings lay typically 10% from the measured ones, but small ones can be far off, and in four salts with nearly degenerate d orbitals Fe's Mössbauer splittings were mostly 1.6 to 3 times too large."}, "notes": ["The gradients are for atoms at rest. Vzz is the tensor's principal value of largest size. A coupling is the size of eQVzz/h, for the isotope's tabulated quadrupole moment Q (Stone, IAEA, INDC(NDS)-0833, 2021). A site's number counts its element's sites in the structure's order.", "The gradients are those of the magnetic state, whose order, uneven filling of the orbitals or slight distortion can give a site a gradient or an asymmetry that the structure's symmetry forbids. Where it makes a site's atoms differ, the largest is given. An NQR line leaves out the hyperfine field of that order, which would split it.", "The remaining notes are on the crystal's structure and ground state.", "r²SCAN puts the magnetic metals Cr, Fe and Co too low in energy beside many of their compounds, so one that has been made can seem unstable, most of all where that element is among its competing phases.", "r²SCAN can give a metal moments that are too large, or that the real one lacks, and can choose the wrong order.", "r²SCAN's large moments on Cr made several metals' volumes over 5% too large in our tests."], "caution": "Some of these results are doubtful; see the notes after them.", "structure": {"cell": {"a": 6.013, "b": 8.513, "c": 4.253}, "sites": [["Mo", "2a", 0, 0, 0], ["Mo", "4j", 0, 0.2545, 0.5], ["Cr", "2b", 0.5, 0, 0], ["Cr", "4e", 0.25, 0.25, 0], ["Cr", "4h", 0.2496, 0, 0.5]], "relaxed_in": "r²SCAN", "starting_structure": "a calculated one from the Alexandria database"}, "values": {"sites": {"Mo1": {"Vzz_1e21_V_per_m2": 3.22, "asymmetry": 0.1, "isotope": "95Mo", "quadrupole_coupling_size_MHz": 1.71, "highest_NQR_line_MHz": 0.513}, "Mo2": {"Vzz_1e21_V_per_m2": -1.56, "asymmetry": 0.01, "isotope": "95Mo", "quadrupole_coupling_size_MHz": 0.829, "highest_NQR_line_MHz": 0.249}, "Cr1": {"Vzz_1e21_V_per_m2": 0.21, "asymmetry": 0.65, "Vzz_axis": "along a", "isotope": "53Cr", "quadrupole_coupling_size_MHz": 0.761, "highest_NQR_line_MHz": 0.406}, "Cr2": {"Vzz_1e21_V_per_m2": 0.53, "asymmetry": 0.48, "Vzz_axis": "at 14° to its shortest bond (to Cr)", "isotope": "53Cr", "quadrupole_coupling_size_MHz": 1.92, "highest_NQR_line_MHz": 0.998}, "Cr3": {"Vzz_1e21_V_per_m2": 0.43, "asymmetry": 0.82, "Vzz_axis": "along c", "isotope": "53Cr", "quadrupole_coupling_size_MHz": 1.56, "highest_NQR_line_MHz": 0.862}}}, "ground_state": {"method": "r²SCAN", "program": "dft", "energy_above_hull_meV_per_atom": 152, "magnetic_order": "ferrimagnetic"}, "notes_on_the_results": {"notes": ["At Cr1, a coarser mesh of k-points changes the gradient by 12%.", "By Löwdin's projections, Cr1's d orbitals hold 4.97 electrons, and dxy + dx²−y² − (dxz + dyz)/2 − dz² is +0.01, with z along the axis of Vzz; Cr2's d orbitals hold 5.13 electrons, and dxy + dx²−y² − (dxz + dyz)/2 − dz² is +0.01, with z along the axis of Vzz; Cr3's d orbitals hold 5.13 electrons, and dxy + dx²−y² − (dxz + dyz)/2 − dz² is +0.02, with z along the axis of Vzz. These counts move charge from anions to cations, so they compare only between sites with like neighbours, and to about 0.03 electron. A positive imbalance makes Vzz more positive, but uneven p orbitals, which aren't counted, often outweigh it.", "At Mo1 and Mo2, a coarser mesh of k-points may change the gradient by up to a quarter, or by 0.04 × 10²¹ V/m² where it is small.", "Where the asymmetry is near 1, Vzz's sign and axis say little."]}, "run_times": {"this_property": ["r²SCAN single point with electric field gradients, 2 runs (8 atoms, spin-polarised): 64 s (1,728 k-points) and 1.7 min (3,920 k-points) on 16 vCPUs (AMD EPYC).", "r²SCAN single point (8 atoms, 768 k-points, spin-polarised): 44 s on 16 vCPUs (AMD EPYC).", "Together these used 55 vCPU-minutes."]}}